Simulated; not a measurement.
{"formula": "MgZrRhIr", "space_group": "F-43m", "property": "Mössbauer parameters", "of": {"nucleus": "193Ir"}, "method": {"name": "r²SCAN", "program": "dft", "known_error": "In our tests its isomer shifts missed 7 measured ones by 0.12 mm/s on average, of a range of 2.5, but none was in an alloy."}, "notes": ["The parameters are for atoms at rest. They are calculated with harder PAW data than usual. Velocities are for the γ ray of 73 keV.", "The isomer shift is against Ir metal, from the density at the nucleus by a straight line that is fitted to the measured shifts of 7 sites. So few sites make the known error itself unsure, and five of them are complex ions, which we calculated in salts of our own choice.", "The values leave out spin–orbit coupling."], "values": {"sites": {"Ir": {"isomer_shift_mm_per_s": 0.84, "quadrupole_splitting_mm_per_s": 0}}}, "structure": {"cell": {"a": 6.377}, "sites": [["Mg", "4a", 0, 0, 0], ["Zr", "4b", 0.5, 0.5, 0.5], ["Rh", "4c", 0.25, 0.25, 0.25], ["Ir", "4d", 0.75, 0.75, 0.75]], "relaxed_in": "r²SCAN", "starting_structure": "a calculated one from the Open Quantum Materials Database"}, "ground_state": {"method": "r²SCAN", "program": "dft", "energy_above_hull_meV_per_atom": 0, "magnetic_order": "none"}, "notes_on_the_results": {"notes": ["By Löwdin's projections, Ir's d orbitals hold 8.24 electrons. These counts move charge from anions to cations, so they compare only between sites with like neighbours, and to about 0.03 electron."]}, "run_times": {"this_property": ["r²SCAN single point with electric field gradients, 2 runs (4 atoms, 800 eV cutoff): 34 s (18×18×18 k-mesh) and 96 s (25×25×25 k-mesh) on 4 vCPUs (AMD EPYC).", "r²SCAN single point (4 atoms, 15×15×15 k-mesh): 15 s on 4 vCPUs (AMD EPYC).", "Together these used 9.7 vCPU-minutes."]}}